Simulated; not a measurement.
{"formula": "CuZnGaSe3", "space_group": "Cm", "property": "band gap", "method": {"name": "HSE06, without phonons or spin–orbit coupling, but for the values that name the coupling", "program": "dft", "known_error": "In our tests on 80 compounds of Cu or Ag, HSE06 missed the measured gap by 0.35 eV on average, and was usually too narrow."}, "values": {"band_gap_eV": 1.2, "gap_type": "direct", "valence_top_at": "Γ", "conduction_bottom_at": "Γ", "least_direct_gap_eV": 1.2, "band_gap_with_spin_orbit_eV": 1.19}, "structure": {"cell": {"a": 13.153, "b": 3.971, "c": 5.63, "beta": 115.33}, "sites": [["Cu", "2a", 0, 0, 0], ["Zn", "2a", 0.3359, 0, 0.3425], ["Ga", "2a", 0.6635, 0, 0.6841], ["Se", "2a", 0.1636, 0, 0.4214], ["Se", "2a", 0.4996, 0, 0.7633], ["Se", "2a", 0.8347, 0, 0.086]], "relaxed_in": "r²SCAN", "starting_structure": "a calculated one from the Materials Project"}, "ground_state": {"method": "r²SCAN", "program": "dft", "energy_above_hull_meV_per_atom": 15, "band_gap_eV": 0.43, "magnetic_order": "none"}, "notes_on_the_results": {"notes": ["The gap with spin–orbit coupling is HSE06's, less the 0.01 eV that the coupling takes from the gap in r²SCAN on this structure."]}, "run_times": {"this_property": ["HSE06 single point with band energies (6 atoms, 135 k-points, bands at 3 k-points): 84 s on 16 vCPUs (AMD EPYC).", "r²SCAN+SOC single point with band energies (6 atoms, 120 k-points, with a search for the band edges): 62 s on 16 vCPUs (AMD EPYC).", "Together these used 39 vCPU-minutes.", "Of these, the runs added for a study of the band edges with spin–orbit coupling used 17 vCPU-minutes."]}}